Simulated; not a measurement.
{"formula": "Li3PrBi2", "space_group": "P-3m1", "property": "band gap", "method": {"name": "HSE06, without phonons or spin–orbit coupling", "program": "our DFT code", "known_error": "In our tests HSE06 closed several narrow gaps, of up to 0.3 eV, and an optical one of 0.75 eV. A zero can also be false where the real crystal has a lower symmetry."}, "notes": ["The remaining notes are on the crystal's structure and ground state.", "Pr is calculated as trivalent, with its 4f electrons held in the core, so their moment and levels are left out. Its PAW file is pslibrary's, regenerated with an added f projector that was set by agreement with VASP.", "The ground state's values with spin–orbit coupling are our DFT code's without it, plus the changes that VASP finds in r²SCAN, since our DFT code can't add it with our PAW files that hold 4f electrons in the core."], "caution": "Some of these results are doubtful; see the notes after them.", "values": {"band_gap_eV": 0.0}, "structure": {"cell": {"a": 4.703, "c": 7.523}, "sites": [["Li", "1a", 0, 0, 0], ["Li", "2d", "1/3", "2/3", 0.1453], ["Pr", "1b", 0, 0, 0.5], ["Bi", "2d", "1/3", "2/3", 0.7555]], "relaxed_in": "r²SCAN", "starting_structure": "a measured one from the Crystallography Open Database"}, "ground_state": {"method": "r²SCAN", "program": "our DFT code", "energy_above_hull_meV_per_atom": 0, "band_gap_eV": 0.0, "band_gap_with_spin_orbit_eV": 0.0, "magnetic_order_without_4f_moments": "none"}, "notes_on_the_results": {"notes": ["The valence and conduction bands overlap, by at least 0.03 eV.", "With spin–orbit coupling a gap may open where bands touch or cross.", "The remaining notes are on the crystal's structure and ground state.", "The ground state's bands, in r²SCAN, touch or overlap only slightly, and that functional can close a real gap."]}, "run_times": {"this_property": ["Our DFT code, HSE06 single point (6 atoms, 144 k-points): 21 s on 16 vCPUs (AMD EPYC)."]}}